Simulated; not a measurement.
{"material": "amorphous SiO₂/largely crystalline HfO₂ with an oxide layer of 75% Pa and 25% V", "family": "dipole layers between amorphous silica and largely crystalline hafnia", "design": {"dopant": "V", "codopant": "Pa", "share": 75}, "added_cations_1e14_per_cm2": {"Pa": 5.44, "V": 1.81}, "method": "Learned potentials made this structure. NEP89 quenched the two films, and PET-MAD relaxed them, and then, with every mass set to 25 u, melted the middle of the stack at 5000 K, held it at 3200 K for 4.5 ps, cooled it to 1400 K in 9 ps and then to 100 K, and relaxed it. r²SCAN at 500 eV (PAW, Γ point, dipole correction) then relaxed it for up to 12 steps, towards 0.12 eV/Å. Atoms tagged 0 stayed where the potentials put them, and those tagged 2 moved as one body. The undoped stacks' and crystalline oxides' values were calculated beforehand in the DFT code, with the same PAW files. A threshold shift is the vacuum step of a blank, which is the same stack with a layer of HfO₂, less this stack's.", "check_against_measurements": "This method missed its check: for six elements, differences between mean shifts were 0.32 V off, where 0.25 was allowed and predicting no change gives 0.44. That supports a large change's direction, and not its size. The other quantities are unchecked. No measured shift was compared for Pa. No measured shift was compared for V.", "limits": "There is no silicon channel, gate metal or fixed charge, and the layer was put at the interface by hand. The potentials have no explicit long-range electrostatics. PET-MAD's energies favour large dipoles more than r²SCAN's do, so it probably exaggerates differences between layers. The slab's free faces can set its gap. The melt's height is fixed by an assumed volume for each oxide, which the added thickness mostly repeats.", "note": "This is one small glass. Its step scatters from glass to glass by 0.6 to 1.2 V, depending on the layer, so only the mean of many is a prediction. A state's shares are as the DFT code divides it among the atoms, and another division would give other shares.", "zero_of_the_shifts": "The blank only adds HfO₂ to HfO₂, which should shift nothing, yet its vacuum step lies 0.26 ± 0.05 V from that of the stack with no layer, for an unknown cause. So the zero of these shifts is unsure by about that much, and those from the blank were mostly more negative than the measured ones.", "threshold_shift_of_all_cells_V": {"mean": -0.267, "standard_error": 0.06, "cells": 127, "mean_from_the_stack_with_no_layer": -0.001}, "r2SCAN": {"vacuum_step_hafnia_less_silica_eV": -1.113, "slab_gap_eV": 2.244, "highest_filled_state_shares": {"O": 0.92, "Si": 0.01, "Hf": 0.01, "Pa": 0.06, "V": 0.0}, "lowest_empty_state_shares": {"O": 0.26, "Si": 0.0, "Hf": 0.03, "Pa": 0.01, "V": 0.7}, "threshold_shift_V": 0.317, "largest_force_left_eV_per_angstrom": 0.117, "dopants": {"Pa": {"effective_coordination_number": 5.44, "oxygen_bond_angstrom": 2.183, "share_of_its_oxygens_on_Si": 0.19, "share_of_its_oxygens_on_Hf": 0.62}, "V": {"effective_coordination_number": 3.64, "oxygen_bond_angstrom": 1.732, "share_of_its_oxygens_on_Si": 0.25, "share_of_its_oxygens_on_Hf": 0.5}}, "Si_O_Si_bridges": 43, "oxygens_on_one_Si": 10, "O_O_bonds": 0}, "structure_from_the_learned_potentials": {"cell_angstrom": [10.5, 10.5, 30.0], "elements": "O Si O O Si O O O Si O O O Si Si O O Si O O Si Si Si O O O O O O O Si Si O O Si O Si Si O Si O O O O O O O Si O O Si O Si O Si O Si O O O Si O O O Si O O Si Si O O O O O O Hf O O Hf O Hf O Hf O O Hf O O O O O O Hf O O Hf Hf O O Hf O Hf O O O O O O Hf Hf Hf O Hf O Hf Hf O Hf O O O O Hf O O O Hf Hf O O Hf O O O Hf O O Hf O O O Hf O O O O Pa Pa O O O O O O O O O Pa Pa O O O V O O O O V Pa O Pa O O", "tags": "1110100111100111100000000110110111001101000010001111101001101001000010112221222212112121221121211111221121111122211211221122122112221211122212211111111111111111111111111111", "positions_angstrom": [[1.028, 6.576, 10.7], [1.357, 7.824, 11.651], [5.947, 6.164, 9.314], [5.727, 4.44, 7.492], [3.187, 8.971, 13.421], [9.86, 3.636, 6.092], [4.069, 10.345, 7.831], [7.692, 7.67, 10.653], [1.469, 4.114, 13.815], [7.0, 3.976, 9.912], [3.698, 1.793, 13.892], [3.89, 1.062, 5.488], [5.192, 7.603, 6.276], [5.887, 1.749, 11.345], [1.238, 4.267, 9.858], [3.229, 5.789, 9.357], [1.601, 5.778, 9.409], [2.062, 2.992, 5.841], [9.553, 6.292, 6.25], [6.739, 4.906, 8.649], [4.602, 10.347, 6.285], [10.162, 10.208, 6.718], [0.714, 2.523, 8.028], [4.682, 3.587, 5.404], [3.867, 2.398, 7.747], [8.147, 8.928, 12.876], [1.454, 5.094, 18.857], [0.279, 1.008, 5.921], [8.839, 2.213, 9.128], [8.483, 8.647, 9.6], [3.622, 2.554, 6.127], [8.668, 6.36, 12.868], [4.912, 3.024, 11.772], [7.625, 7.468, 12.289], [6.201, 0.14, 6.453], [4.479, 6.776, 9.12], [9.503, 9.577, 12.257], [0.543, 1.805, 10.473], [4.22, 1.172, 8.773], [3.261, 0.485, 9.933], [7.399, 4.626, 5.516], [4.439, 8.884, 5.578], [8.222, 4.952, 7.963], [5.248, 6.187, 5.482], [5.524, 1.467, 9.733], [1.017, 6.368, 7.958], [5.783, 4.693, 5.899], [9.318, 7.638, 8.586], [1.17, 3.337, 12.439], [0.505, 3.364, 10.987], [2.5, 7.601, 12.787], [3.348, 9.473, 10.572], [1.968, 9.847, 14.051], [8.778, 4.847, 6.416], [5.818, 0.736, 12.599], [7.301, 9.563, 6.956], [8.658, 9.953, 6.177], [7.902, 1.449, 14.788], [7.92, 7.056, 15.41], [10.303, 7.266, 7.342], [7.482, 2.066, 11.405], [10.142, 0.188, 8.272], [4.367, 7.405, 7.646], [8.224, 3.039, 10.379], [7.586, 9.566, 8.558], [0.325, 8.695, 6.688], [10.347, 1.604, 9.039], [0.586, 2.57, 6.413], [9.449, 3.83, 11.083], [6.732, 8.081, 6.553], [1.791, 8.995, 10.614], [4.224, 8.178, 10.009], [8.661, 9.425, 22.582], [5.162, 6.702, 22.781], [1.662, 8.176, 24.167], [6.66, 7.988, 17.45], [3.403, 1.78, 24.59], [10.408, 0.34, 23.06], [5.155, 4.173, 22.584], [10.408, 5.589, 23.067], [4.956, 5.657, 18.981], [5.164, 8.176, 24.171], [3.322, 2.854, 20.0], [4.716, 1.787, 16.491], [6.909, 0.338, 23.068], [3.374, 5.326, 20.903], [6.907, 1.778, 24.596], [6.86, 0.068, 20.896], [10.412, 9.471, 24.534], [1.659, 6.702, 22.779], [2.246, 0.625, 16.435], [8.606, 3.863, 20.461], [1.658, 1.452, 22.775], [10.41, 0.054, 20.894], [8.656, 2.925, 24.172], [1.637, 9.328, 20.499], [3.372, 10.402, 20.991], [9.966, 0.632, 16.925], [1.199, 4.216, 16.974], [5.543, 3.002, 18.607], [1.656, 2.924, 24.168], [6.915, 9.472, 24.544], [1.923, 7.604, 19.16], [3.144, 3.92, 16.967], [3.411, 7.032, 24.59], [4.88, 6.056, 15.729], [4.486, 8.117, 18.889], [6.869, 1.372, 19.174], [10.278, 1.256, 19.056], [5.151, 4.066, 20.378], [10.408, 1.777, 24.592], [3.409, 5.589, 23.066], [8.66, 6.702, 22.78], [5.876, 7.556, 14.907], [1.653, 3.905, 20.473], [8.658, 1.455, 22.778], [10.474, 6.517, 19.234], [1.611, 0.159, 18.987], [3.414, 9.474, 24.542], [10.413, 7.03, 24.595], [8.593, 2.488, 18.906], [8.633, 9.044, 20.502], [5.167, 9.423, 22.586], [5.159, 1.451, 22.782], [6.875, 5.316, 20.794], [8.662, 8.176, 24.168], [6.908, 5.587, 23.069], [10.49, 5.348, 20.958], [6.825, 2.794, 20.733], [3.408, 0.338, 23.065], [6.899, 4.22, 24.545], [1.665, 9.423, 22.581], [6.784, 9.394, 15.204], [5.156, 2.926, 24.17], [10.482, 2.759, 20.555], [8.911, 7.814, 18.658], [5.126, 9.391, 20.458], [8.65, 4.175, 22.587], [6.913, 7.028, 24.596], [1.656, 4.173, 22.585], [7.09, 6.521, 18.842], [10.401, 4.22, 24.541], [3.404, 4.223, 24.542], [6.201, 7.184, 12.99], [0.052, 8.302, 12.486], [8.154, 9.374, 16.908], [9.765, 6.792, 14.693], [10.033, 8.894, 15.502], [3.804, 9.696, 12.108], [8.804, 5.33, 19.085], [9.296, 9.667, 10.618], [7.032, 0.609, 17.218], [5.647, 3.399, 14.503], [1.053, 2.606, 18.122], [6.849, 8.048, 20.332], [3.081, 4.412, 13.79], [3.306, 1.465, 18.004], [5.247, 4.309, 16.767], [5.024, 0.329, 18.998], [6.989, 5.128, 17.293], [0.981, 3.263, 15.12], [3.521, 6.969, 19.652], [10.004, 0.313, 13.134], [10.422, 8.023, 20.65], [0.087, 5.909, 16.689], [3.557, 7.88, 21.083], [4.311, 3.213, 13.428], [6.094, 0.949, 14.778], [0.777, 5.562, 13.877], [0.537, 0.418, 15.115], [4.296, 8.745, 14.545], [8.608, 10.4, 19.046]]}, "structure_after_r2SCAN": {"cell_angstrom": [10.5, 10.5, 30.0], "elements": "O Si O O Si O O O Si O O O Si Si O O Si O O Si Si Si O O O O O O O Si Si O O Si O Si Si O Si O O O O O O O Si O O Si O Si O Si O Si O O O Si O O O Si O O Si Si O O O O O O Hf O O Hf O Hf O Hf O O Hf O O O O O O Hf O O Hf Hf O O Hf O Hf O O O O O O Hf Hf Hf O Hf O Hf Hf O Hf O O O O Hf O O O Hf Hf O O Hf O O O Hf O O Hf O O O Hf O O O O Pa Pa O O O O O O O O O Pa Pa O O O V O O O O V Pa O Pa O O", "tags": "1110100111100111100000000110110111001101000010001111101001101001000010112221222212112121221121211111221121111122211211221122122112221211122212211111111111111111111111111111", "positions_angstrom": [[1.049, 6.556, 10.699], [1.355, 7.831, 11.615], [5.946, 6.163, 9.307], [5.727, 4.44, 7.492], [3.063, 9.034, 13.458], [9.86, 3.636, 6.092], [4.069, 10.345, 7.831], [7.598, 7.7, 10.62], [1.444, 4.181, 13.714], [7.002, 3.982, 9.913], [3.599, 1.813, 13.626], [3.89, 1.062, 5.488], [5.192, 7.603, 6.276], [5.893, 1.755, 11.262], [1.211, 4.274, 9.773], [3.235, 5.783, 9.354], [1.61, 5.784, 9.386], [2.062, 2.992, 5.841], [9.553, 6.292, 6.25], [6.739, 4.906, 8.649], [4.602, 10.347, 6.285], [10.162, 10.208, 6.718], [0.714, 2.523, 8.028], [4.682, 3.587, 5.404], [3.867, 2.398, 7.747], [8.141, 8.951, 12.802], [1.452, 5.269, 18.584], [0.279, 1.008, 5.921], [8.843, 2.223, 9.12], [8.446, 8.617, 9.566], [3.622, 2.554, 6.127], [8.575, 6.389, 12.79], [4.907, 3.054, 11.601], [7.508, 7.516, 12.256], [6.201, 0.14, 6.453], [4.479, 6.776, 9.12], [9.482, 9.566, 12.131], [0.549, 1.816, 10.463], [4.22, 1.172, 8.773], [3.293, 0.496, 9.959], [7.399, 4.626, 5.516], [4.439, 8.884, 5.578], [8.222, 4.952, 7.963], [5.248, 6.187, 5.482], [5.571, 1.44, 9.663], [1.017, 6.368, 7.958], [5.783, 4.693, 5.899], [9.318, 7.638, 8.586], [1.227, 3.418, 12.328], [0.5, 3.388, 10.915], [2.437, 7.636, 12.806], [3.355, 9.474, 10.591], [1.81, 9.893, 14.039], [8.778, 4.847, 6.416], [5.791, 0.77, 12.532], [7.301, 9.563, 6.956], [8.658, 9.953, 6.177], [8.155, 1.16, 14.687], [7.915, 7.206, 15.27], [10.303, 7.266, 7.342], [7.489, 2.06, 11.379], [10.142, 0.188, 8.272], [4.367, 7.405, 7.646], [8.229, 3.048, 10.366], [7.586, 9.566, 8.558], [0.325, 8.695, 6.688], [10.347, 1.604, 9.039], [0.586, 2.57, 6.413], [9.448, 3.84, 11.076], [6.732, 8.081, 6.553], [1.791, 8.997, 10.582], [4.23, 8.18, 10.025], [8.361, 9.347, 22.21], [4.861, 6.624, 22.409], [1.362, 8.098, 23.795], [6.342, 7.962, 17.036], [3.103, 1.702, 24.219], [10.108, 0.262, 22.689], [4.854, 4.095, 22.212], [10.108, 5.511, 22.696], [4.688, 5.533, 18.567], [4.864, 8.097, 23.799], [3.048, 2.808, 19.705], [4.533, 1.696, 16.186], [6.609, 0.26, 22.696], [3.121, 5.285, 20.55], [6.607, 1.7, 24.224], [6.54, -0.006, 20.556], [10.111, 9.393, 24.162], [1.359, 6.624, 22.407], [1.899, 1.005, 16.183], [8.324, 3.86, 20.106], [1.358, 1.374, 22.403], [10.108, -0.016, 20.532], [8.355, 2.847, 23.8], [1.366, 9.304, 20.117], [3.107, 10.341, 20.613], [9.784, 0.574, 16.796], [1.021, 4.266, 16.782], [5.235, 2.91, 18.285], [1.356, 2.846, 23.796], [6.614, 9.394, 24.172], [1.608, 7.728, 18.706], [2.938, 3.806, 16.79], [3.111, 6.954, 24.219], [4.588, 6.05, 15.516], [4.206, 7.946, 18.555], [6.601, 1.336, 18.884], [10.008, 1.249, 18.802], [4.863, 4.022, 20.037], [10.108, 1.699, 24.22], [3.109, 5.511, 22.694], [8.36, 6.624, 22.408], [5.707, 7.607, 14.97], [1.329, 3.856, 20.096], [8.358, 1.377, 22.406], [10.212, 6.524, 18.83], [1.377, 0.234, 18.684], [3.113, 9.396, 24.17], [10.112, 6.951, 24.223], [8.318, 2.481, 18.584], [8.355, 8.996, 20.156], [4.866, 9.344, 22.214], [4.859, 1.373, 22.41], [6.569, 5.273, 20.431], [8.362, 8.098, 23.796], [6.608, 5.509, 22.697], [10.231, 5.28, 20.536], [6.547, 2.748, 20.4], [3.108, 0.26, 22.693], [6.599, 4.142, 24.173], [1.365, 9.345, 22.209], [6.663, 9.476, 14.98], [4.855, 2.848, 23.798], [10.145, 2.709, 20.341], [8.63, 7.864, 18.244], [4.828, 9.282, 20.091], [8.35, 4.096, 22.215], [6.613, 6.95, 24.224], [1.356, 4.095, 22.213], [6.763, 6.503, 18.467], [10.101, 4.142, 24.169], [3.104, 4.145, 24.17], [6.114, 7.272, 13.005], [0.008, 8.282, 12.409], [8.053, 9.419, 16.623], [9.709, 6.935, 14.5], [9.872, 9.024, 15.268], [3.74, 9.71, 12.145], [8.502, 5.386, 18.764], [9.296, 9.638, 10.522], [6.837, 0.673, 16.876], [5.635, 3.332, 14.316], [0.739, 2.82, 18.067], [6.575, 8.002, 19.951], [3.064, 4.422, 13.753], [3.152, 1.488, 17.756], [4.999, 4.285, 16.458], [4.79, 0.223, 18.63], [6.746, 5.103, 16.928], [0.826, 3.285, 14.934], [3.108, 6.866, 19.267], [10.032, 0.367, 12.857], [10.13, 7.977, 20.27], [-0.102, 5.964, 16.581], [3.14, 7.799, 20.694], [4.252, 3.21, 13.235], [6.183, 1.029, 14.675], [0.737, 5.615, 13.841], [0.286, 0.598, 14.888], [4.134, 8.783, 14.613], [8.289, 10.408, 18.75]]}, "run_times": ["melt and quench of 2 cells with the learned potential PET-MAD, 64 runs (172 atoms): 1,989 to 6,439 s each on 4 vCPUs (AMD EPYC, Intel Xeon).", "r²SCAN relaxation, 128 runs (172 atoms): 423 to 2,079 s each on 16 vCPUs (AMD EPYC, Intel Xeon).", "HSE06 single point, 4 runs (172 atoms): 623 to 1,666 s each on 16 vCPUs (AMD EPYC, Intel Xeon)."]}